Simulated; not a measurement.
{"formula": "ScRhTe", "space_group": "F-43m", "property": "Pockels effect", "method": {"name": "r²SCAN perturbation theory for χ⁽²⁾, the Raman tensors, the Born charges and the vibrations at Γ, in a clamped cell at 0 K and at low optical frequency", "program": "Our DFT code, with our own scripts for combining those by Veithen, Gonze and Ghosez's formula", "known_error": "In our tests on three crystals whose gaps in r²SCAN are under 1.5 eV, CdSe's r was 0.9 times the measured one, GaAs's 1.4 times, and CuCl's had the wrong sign."}, "notes": ["r is in Voigt's notation, with x, y and z along a, b and c. Symmetry gives the entries that aren't listed, and all change sign in the inverted crystal.", "Each largest value is over all polarisations of the light and directions of the field. The field's sense, which isn't given, is the one that makes r positive, and its parts' signs follow that.", "A field E changes the refractive index n by −n³rE/2.", "A direction in square brackets is a lattice vector's.", "The values leave out spin–orbit coupling."], "caution": "The crystal's structure or ground state is in some doubt; see the notes after the results.", "structure": {"cell": {"a": 6.276}, "sites": [["Sc", "4a", 0, 0, 0], ["Rh", "4c", 0.25, 0.25, 0.25], ["Te", "4b", 0.5, 0.5, 0.5]], "relaxed_in": "r²SCAN", "starting_structure": "a calculated one from the Materials Project"}, "values": {"largest_r_pm_per_V": 6.34, "largest_n3r_pm_per_V": 371, "largest_n3r_over_the_permittivity_along_the_field_pm_per_V": 18.3, "of_the_largest_r": {"light_polarised": "along [111]", "field": "along [111]", "electrons_part_pm_per_V": 8.9, "ions_part_pm_per_V": -2.56, "clamped_permittivity_along_the_field": 20.3, "vibrations_that_give_most": [{"frequency_cm-1": 169, "part_pm_per_V": -2.01, "kinetic_energy": "52% on Rh and 48% on Te"}, {"frequency_cm-1": 224, "part_pm_per_V": -0.54, "kinetic_energy": "83% on Sc and 11% on Rh"}]}, "r_pm_per_V": {"r41": 5.49}, "electrons_parts_pm_per_V": {"r41": 7.71}, "ions_parts_pm_per_V": {"r41": -2.21}, "refractive_index": 3.883}, "ground_state": {"method": "r²SCAN", "program": "our DFT code", "energy_above_hull_meV_per_atom": 0, "magnetic_order": "none"}, "repeats": [{"of": "the Pockels tensor", "report": ["Pockels effect: not repeated. The semilocal gap is under 1.8 eV, which is too narrow for the k-points that we allow in ABINIT."]}], "notes_on_the_results": {"notes": ["The electrons' response keeps r²SCAN's own gap, which is about 0.8 eV on its k-mesh, though a mesh can miss the band edges. The cell is clamped, as above its acoustic resonances, so the part that a piezoelectric strain adds is left out.", "The product n³r is largest for about the same light and field as r.", "The ratio of n³r to the clamped permittivity along the field is largest for about the same light and field as r.", "The remaining notes are on the crystal's structure and ground state.", "Without spin–orbit coupling, a narrow gap in r²SCAN of a compound of Sb, Te, Hg or Tl can be too wide as well as too narrow."]}, "run_times": {"this_property": ["Our DFT code, r²SCAN DFPT Raman tensors and χ⁽²⁾ with their ground state (3 atoms, 5×5×5 k-mesh, 11×11×11 k-mesh for the density and further k-points of its own for the field's response): 58 s on 16 vCPUs (AMD EPYC).", "Our DFT code, r²SCAN DFPT Γ-point phonons, permittivity and Born charges with their ground state (3 atoms, 7×7×7 k-mesh, further k-points of its own for the field's response): 24 s on 4 vCPUs (AMD EPYC).", "Together these used 17 vCPU-minutes."]}}